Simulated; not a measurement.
{"step": "cyclo[CH(SiI)CHCHCHCH]* → (Cp)* + SiI*", "abbreviations": {"Cp": "cyclopentadienyl, C5H5"}, "face": "Mo₃Si(110)", "about": "Part of a network of reactions for the thermal atomic layer deposition of Mo3Si on itself. The slab was cut from the crystal at rev-vdW-DF2's lattice (a = 4.891 Å), and is 6.7 Å thick, with its lowest 44% of atoms held and Si outermost. In rev-vdW-DF2 it had the lowest surface energy of 15 endings of 5 low-index faces that aren't polar, each in its smallest cell, at chemical potentials midway between those of the film's equilibria with its two neighbouring solids. In rev-vdW-DF2's tests of this slab with Cl, CO and an adatom, a finer k-mesh than the energies' moved an energy of adsorption by up to 0.008 eV (0.5%), a wider cell (where the site was the same) by 0.005 eV (0.3%), and more held layers by 0.05 eV (3.1%), where the percentages are of those energies' mean size.", "method": "Plane-wave PAW DFT in our DFT code. rev-vdW-DF2 made the structures and vibrations, from starts that learned potentials proposed, and r²SCAN+rVV10, optB88-vdW and RPBE are single points on those structures. optB88-vdW is close kin to rev-vdW-DF2, so their agreement shows little, and RPBE has no dispersion, so it binds large fragments too weakly. A star marks what is adsorbed. Each fragment is alone in its cell on a clean face, where a film that grows is crowded and rough. Energies are electronic, with no zero-point energy unless they say so. The slab is Mo48Si24, with its lowest 32 atoms held, in a cell of 1.35 nm² by 25 Å, with a dipole correction. Its k-mesh is 2×2 shifted for structures and 3×3 shifted for energies, which are extrapolated from a Gaussian smearing of 0.2 eV. Each energy had a search for lower electronic states. rev-vdW-DF2's also tested for a magnet, and the other methods have spin only where it found one. Wavenumbers are with the slab held still, so by the reduced mass the stretch of a bond to one of its atoms is too low, by up to about half where that atom is much the lighter. Reactants and products are each at their lowest found, and apart, from runs that aren't among those timed here. Atoms count as bonded within 1.22 times the sum of their covalent radii plus 0.1 Å, and hollows of different stacking aren't told apart.", "search": "The learned potential PET-MAD began 18 scans and 40 guesses with the bonds half made, and refined the lowest, which it also tried at 24 other places. Another learned potential climbed from 32 copies of the lowest tops. A second search began from a low pose of cyclo[CH(SiI)CHCHCHCH]* that DFT had relaxed, and DFT also tried pulling that apart. DFT tried 4 of the lowest paths, and a lower one may exist. Moves between sites and conformers are taken to be faster than the step. One calculator jumped between all these structures, which is the likely cause of any warning on its trajectory's energy.", "known_errors": ["Against 15 barriers of small molecules on Ru, Rh, Ir and NiAl, derived from measurements (three are those of functionals that match molecular beams, one of them RPBE), the mean absolute error was 0.41 eV (46% of the mean size) in rev-vdW-DF2, 0.50 (55%) in r²SCAN+rVV10, 0.35 (39%) in optB88-vdW and 0.16 (18%) in RPBE. On average rev-vdW-DF2 put the 7 from the gas 0.56 eV (77%) too low, the 5 splittings on the surface 0.29 eV (31%) too low and the 3 recombinations 0.28 eV (22%) too high. In rev-vdW-DF2, 29 differences between them of over 0.2 eV (0.87 on average) were 58% off, and 86% had the right sign. So rev-vdW-DF2 missed our pass mark (0.2 eV and 25%, with differences under 50% off and 85% right in sign). RPBE met it. Trends between faces are barely tested. No measured case had a halogen, a precursor or a large ligand, or was on Mo or a silicide.", "A random 162 steps were searched again on PET-MAD alone, about three times as hard and from another seed. In rev-vdW-DF2 its top was over 0.1 eV lower (about 14% of a typical barrier) in 24, and that much higher in 11. Only 10 of the lower ones were converged saddles that lead to the products, and those were at most 0.5 eV lower.", "As a test of the program alone, VASP made r²SCAN+rVV10 single points on the same structures for 1099 steps of smaller fragments without spin. Its barriers differed from our DFT code's by a mean 0.004 eV (0.6% of their mean size), and by at most 0.03."], "outcome": "In DFT a rough band between a minimum of the reactants and one of the products showed no saddle above both, so the top is the highest minimum on it.", "top_above_the_reactants_eV": {"rev-vdW-DF2": 0.59, "r²SCAN+rVV10": 0.64, "optB88-vdW": 0.71, "RPBE": 0.76, "range": "0.17 eV, 25% of their mean size (0.12 eV without RPBE)"}, "reaction_energy_eV": {"rev-vdW-DF2": 0.1, "r²SCAN+rVV10": 0.07, "optB88-vdW": 0.02, "RPBE": -0.31, "range": "0.41 eV, 328% of their mean size (0.08 eV without RPBE)", "signs": "differ, but only by RPBE's"}, "rates": {"about": "By transition-state theory, at kT/h over the highest in free energy of the top and the two sides, with no tunnelling, diffusion or count of equivalent paths. Where two fragments meet, a constant is per site, and is to be multiplied by both coverages. The adsorbate's atoms vibrate harmonically on a rigid slab, with imaginary modes and those under 50 cm⁻¹ raised to that, which understates the entropy of what is loosely bound.", "°C": [200, 300, 400], "forward": {"rev-vdW-DF2_zero_point_change_to_the_top_eV": -0.01, "rev-vdW-DF2_prefactor_over_the_top_at_300_°C_per_s": "2.3e+13", "log10_rate_constant_per_s": {"rev-vdW-DF2": [7.1, 8.3, 9.1], "r²SCAN+rVV10": [6.6, 7.9, 8.8], "optB88-vdW": [5.8, 7.2, 8.2], "RPBE": [5.2, 6.7, 7.8], "range": [1.9, 1.6, 1.3], "range_without_RPBE": [1.3, 1.1, 0.9]}}, "backward": {"rev-vdW-DF2_zero_point_change_to_the_top_eV": -0.05, "rev-vdW-DF2_prefactor_over_the_top_at_300_°C_per_s": "6.7e+11", "log10_rate_constant_per_s": {"rev-vdW-DF2": [7.1, 7.9, 8.6], "r²SCAN+rVV10": [6.3, 7.3, 8.0], "optB88-vdW": [4.9, 6.1, 7.0], "RPBE": [0.9, 2.8, 4.2], "range": [6.2, 5.1, 4.4], "range_without_RPBE": [2.2, 1.8, 1.6]}}}, "in_rev-vdW-DF2": {"apart": {"cyclo[CH(SiI)CHCHCHCH]*": "Si to 1 Mo and 1 Si; C to 1 Mo (×2); C to 1 Mo and 1 Si; C to 1 Si", "(Cp)*": "C to 1 Mo; C to 1 Si", "SiI*": "Si to 2 Mo and 2 Si"}, "along_the_path": {"before": {"eV_against_the_top_on_the_structures_mesh": 0.0, "parting_Si2–C3_Å": 2.18, "bonded": "Si to 3 Mo and 2 Si; C to 1 Mo (×3); C to 1 Mo and 1 Si; C to 1 Si"}, "top": {"eV_against_the_top_on_the_structures_mesh": 0.0, "parting_Si2–C3_Å": 2.18, "bonded": "Si to 3 Mo and 2 Si; C to 1 Mo (×3); C to 1 Mo and 1 Si; C to 1 Si"}, "after": {"eV_against_the_top_on_the_structures_mesh": -0.06, "parting_Si2–C3_Å": 2.83, "bonded": "Si to 3 Mo and 2 Si; C to 1 Mo (×3); C to 1 Mo and 1 Si; C to 1 Si"}}, "at_the_top": {"bonds_to_the_slab_Å": {"Si2–Si(s)": [2.32, 2.75], "Si2–Mo(s)": [2.55, 2.64, 3.0], "C3–Mo(s)": [2.53], "C5–Mo(s)": [2.23], "C7–Si(s)": [2.14], "C7–Mo(s)": [2.5], "C9–Mo(s)": [2.2], "C11–Si(s)": [1.91]}, "own_bonds_Å": {"I1–Si2": 2.65, "Si2–C3": 2.18, "C3–C5": 1.48, "C5–C7": 1.51, "C7–C9": 1.48, "C3–C11": 1.53, "C9–C11": 1.55}, "bader_charge_e": -1.69, "bader_charges_e": {"I1": -0.43, "Si2": 0.35, "C3": -0.38, "C5": -0.21, "C7": -0.43, "C9": -0.22, "C11": -0.59}, "work_function_eV": {"clean": 4.7, "with_it": 4.4}, "d_band_centre_of_the_bonded_atoms_when_clean_eV": -0.34, "largest_move_of_a_slab_atom_Å": 0.23, "wavenumbers_cm-1": "25 44 78 118 173 179 238 263 325 340 374 452 549 588 676 699 796 827 866 880 890 942 984 1002 1023 1040 1134 1184 1209 1228 1275 2916 2952 2971 3045 3050", "structure_Å": "I1 0.00 0.00 2.78; Si2 1.41 -1.26 0.92; C3 1.30 -3.18 1.94; H4 1.31 -2.61 2.89; C5 0.00 -3.85 1.66; H6 -0.89 -3.47 2.17; C7 0.20 -5.35 1.64; H8 -0.40 -5.97 2.33; C9 1.65 -5.60 1.69; H10 2.01 -6.39 2.35; C11 2.39 -4.24 1.78; H12 3.15 -4.21 2.58; Mo(s) 0.92 -0.53 -1.57; Mo(s) 2.93 -1.97 -1.57; Mo(s) 0.41 -3.18 -0.43; Si(s) 3.03 0.20 0.13; Si(s) -1.18 -1.22 0.01; Mo(s) 1.32 -6.28 -0.38; Si(s) -1.10 -5.50 -0.05; Si(s) 3.10 -4.09 0.01"}}, "notes": ["Another path has a saddle in rev-vdW-DF2, at +0.32 eV from this top."], "run_times": ["a search for a fragment's poses with the learned potential PET-MAD (84 atoms): 922 s on 16 vCPUs (Intel Xeon).", "a search for a step's saddles with the learned potential PET-MAD, 2 runs (84 atoms): 817 to 1,889 s each on 16 vCPUs (AMD EPYC, Intel Xeon).", "rev-vdW-DF2 search for a saddle and its ends in our DFT code, with the learned potential PET-MAD choosing the steps, 4 runs (84 atoms): 531 to 1,440 s each on 16 vCPUs (AMD EPYC, Intel Xeon).", "rev-vdW-DF2 relaxation of a slab in our DFT code (72 atoms): 31 s on 16 vCPUs (AMD EPYC).", "rev-vdW-DF2 single point on a slab in our DFT code, with a search for lower electronic states, 3 runs (72 to 84 atoms): 15 to 585 s each on 16 vCPUs (AMD EPYC, Intel Xeon).", "r²SCAN+rVV10 single point on a slab in our DFT code, with a search for lower electronic states, 2 runs (72 to 84 atoms): 108 to 160 s each on 16 vCPUs (AMD EPYC).", "optB88-vdW single point on a slab in our DFT code, with a search for lower electronic states, 2 runs (72 to 84 atoms): 43 to 64 s each on 16 vCPUs (AMD EPYC).", "RPBE single point on a slab in our DFT code, with a search for lower electronic states, 2 runs (72 to 84 atoms): 35 to 40 s each on 16 vCPUs (AMD EPYC).", "searches for saddles and their ends with a learned potential, and not DFT (84 atoms): 31 s on one shared H100.", "rev-vdW-DF2 force constants of an adsorbate by finite differences in our DFT code, 2 runs (84 atoms): 624 to 754 s each on 16 vCPUs (AMD EPYC)."]}